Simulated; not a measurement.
{"series": "Ions by the loss of O from As(O)Hₙ, in the gas", "what_changes": "the number of H ligands, n", "about": "These values are gathered from the members' own records, and the series may have further members that aren't given here. A pair of members is compared in the methods that have both. The methods disagree on it if two put it in opposite orders, each by more than any stated margin, and it's otherwise too close to tell if one is within that margin. Signs are counted likewise. A percentage is null where the mean size is within the margin. Agreement between methods doesn't show that they're right.", "quantities": [{"quantity": "the threshold at 0 K of dissociative attachment, with the electron on what is lost, in eV", "methods_and_checks": ["A threshold is the least energy that an electron has to bring for the parts at rest, with no barrier or resonance calculated, and a negative one means that the step gives out energy. Single points in PySCF, in a triple-zeta basis with diffuse functions (quadruple zeta for CCSD(T)), on ωB97X-D3(BJ) structures, with a shared spin–orbit shift and, unless the value is vertical, zero-point energy. A member may never have been made. Each ion has the lowest form that any start reached. Other isomers weren't searched for, and may lie lower. Thresholds of attachment aren't checked against measurements."], "members": [{"member": "e⁻ + AsO → As + O⁻", "ωB97M-V": 3.39, "PBE0-D3(BJ)": 3.36, "r²SCAN-D4": 3.47, "B2GP-PLYP-D3(BJ)": 3.54, "CCSD(T)": 3.44}, {"member": "e⁻ + As(O)H → AsH + O⁻", "ωB97M-V": 3.09, "PBE0-D3(BJ)": 3.04, "r²SCAN-D4": 3.08, "B2GP-PLYP-D3(BJ)": 3.23, "CCSD(T)": 3.26}, {"member": "e⁻ + As(O)H2 → AsH2 + O⁻", "ωB97M-V": 1.79, "PBE0-D3(BJ)": 1.94, "r²SCAN-D4": 1.99, "B2GP-PLYP-D3(BJ)": 1.79, "CCSD(T)": 1.89}], "agreement": {"margin": 0.05, "all methods": {"on_each_member's_sign": {"agree": 3, "disagree": 0}, "on_each_pair's_order": {"agree": 3, "disagree": 0}}, "PBE0-D3(BJ) against ωB97M-V": {"on_each_member's_sign": {"agree": 3, "disagree": 0}, "on_each_pair's_order": {"agree": 3, "disagree": 0}, "mean_difference": 0.0233, "mean_absolute_difference_as_percent_of_the_mean_size": 2.8, "mean_absolute_difference_in_changes_between_members_as_percent_of_their_mean_size": 12.5}, "r²SCAN-D4 against ωB97M-V": {"on_each_member's_sign": {"agree": 3, "disagree": 0}, "on_each_pair's_order": {"agree": 3, "disagree": 0}, "mean_difference": 0.09, "mean_absolute_difference_as_percent_of_the_mean_size": 3.5, "mean_absolute_difference_in_changes_between_members_as_percent_of_their_mean_size": 13.1}, "B2GP-PLYP-D3(BJ) against ωB97M-V": {"on_each_member's_sign": {"agree": 3, "disagree": 0}, "on_each_pair's_order": {"agree": 3, "disagree": 0}, "mean_difference": 0.0967, "mean_absolute_difference_as_percent_of_the_mean_size": 3.5, "mean_absolute_difference_in_changes_between_members_as_percent_of_their_mean_size": 9.4}, "CCSD(T) against ωB97M-V": {"on_each_member's_sign": {"agree": 3, "disagree": 0}, "on_each_pair's_order": {"agree": 3, "disagree": 0}, "mean_difference": 0.107, "mean_absolute_difference_as_percent_of_the_mean_size": 3.9, "mean_absolute_difference_in_changes_between_members_as_percent_of_their_mean_size": 7.5}}}, {"quantity": "the threshold at 0 K of dissociative ionisation, in eV", "methods_and_checks": ["A threshold is the least energy that an electron has to bring for the parts at rest, with no barrier or resonance calculated, and a negative one means that the step gives out energy. Single points in PySCF, in a triple-zeta basis with diffuse functions (quadruple zeta for CCSD(T)), on ωB97X-D3(BJ) structures, with a shared spin–orbit shift and, unless the value is vertical, zero-point energy. A member may never have been made. Each ion has the lowest form that any start reached. Other isomers weren't searched for, and may lie lower. The check that follows covers only the members that are marked as within it. On 16 measured thresholds of dissociative ionisation (of halomethanes, three hydrides and three carbonyls), ωB97M-V is off by a mean of 0.25 eV (2.1%), which passes the limit of 3% that was set beforehand, as do its trends."], "members": [{"member": "e⁻ + AsO → As⁺ + O + 2 e⁻", "note": "One determinant may give only part of the spin–orbit lowering of the free As⁺, so thresholds that produce it may be too high.", "ωB97M-V": 14.47, "PBE0-D3(BJ)": 14.55, "r²SCAN-D4": 14.93, "B2GP-PLYP-D3(BJ)": 14.59, "CCSD(T)": 14.63}, {"member": "e⁻ + As(O)H → AsH⁺ + O + 2 e⁻", "ωB97M-V": 13.99, "PBE0-D3(BJ)": 14.04, "r²SCAN-D4": 14.36, "B2GP-PLYP-D3(BJ)": 14.09, "CCSD(T)": 14.2}, {"member": "e⁻ + As(O)H2 → AsH2⁺ + O + 2 e⁻", "ωB97M-V": 12.57, "PBE0-D3(BJ)": 12.8, "r²SCAN-D4": 13.15, "B2GP-PLYP-D3(BJ)": 12.51, "CCSD(T)": 12.63}], "agreement": {"margin": 0.05, "all methods": {"on_each_member's_sign": {"agree": 3, "disagree": 0}, "on_each_pair's_order": {"agree": 3, "disagree": 0}}, "PBE0-D3(BJ) against ωB97M-V": {"on_each_member's_sign": {"agree": 3, "disagree": 0}, "on_each_pair's_order": {"agree": 3, "disagree": 0}, "mean_difference": 0.12, "mean_absolute_difference_as_percent_of_the_mean_size": 0.9, "mean_absolute_difference_in_changes_between_members_as_percent_of_their_mean_size": 9.5}, "r²SCAN-D4 against ωB97M-V": {"on_each_member's_sign": {"agree": 3, "disagree": 0}, "on_each_pair's_order": {"agree": 3, "disagree": 0}, "mean_difference": 0.47, "mean_absolute_difference_as_percent_of_the_mean_size": 3.4, "mean_absolute_difference_in_changes_between_members_as_percent_of_their_mean_size": 11.1}, "B2GP-PLYP-D3(BJ) against ωB97M-V": {"on_each_member's_sign": {"agree": 3, "disagree": 0}, "on_each_pair's_order": {"agree": 3, "disagree": 0}, "mean_difference": 0.0533, "mean_absolute_difference_as_percent_of_the_mean_size": 0.7, "mean_absolute_difference_in_changes_between_members_as_percent_of_their_mean_size": 9.5}, "CCSD(T) against ωB97M-V": {"on_each_member's_sign": {"agree": 3, "disagree": 0}, "on_each_pair's_order": {"agree": 3, "disagree": 0}, "mean_difference": 0.143, "mean_absolute_difference_as_percent_of_the_mean_size": 1.0, "mean_absolute_difference_in_changes_between_members_as_percent_of_their_mean_size": 7.9}}}, {"quantity": "the threshold at 0 K of dissociative attachment, with the electron on what remains, in eV", "methods_and_checks": ["A threshold is the least energy that an electron has to bring for the parts at rest, with no barrier or resonance calculated, and a negative one means that the step gives out energy. Single points in PySCF, in a triple-zeta basis with diffuse functions (quadruple zeta for CCSD(T)), on ωB97X-D3(BJ) structures, with a shared spin–orbit shift and, unless the value is vertical, zero-point energy. A member may never have been made. Each ion has the lowest form that any start reached. Other isomers weren't searched for, and may lie lower. Thresholds of attachment aren't checked against measurements."], "members": [{"member": "e⁻ + AsO → As⁻ + O", "ωB97M-V": 4.06, "PBE0-D3(BJ)": 3.94, "r²SCAN-D4": 4.11, "B2GP-PLYP-D3(BJ)": 4.2, "CCSD(T)": 4.12}, {"member": "e⁻ + As(O)H → AsH⁻ + O", "ωB97M-V": 3.51, "PBE0-D3(BJ)": 3.38, "r²SCAN-D4": 3.51, "B2GP-PLYP-D3(BJ)": 3.64, "CCSD(T)": 3.63}, {"member": "e⁻ + As(O)H2 → AsH2⁻ + O", "ωB97M-V": 2.07, "PBE0-D3(BJ)": 2.14, "r²SCAN-D4": 2.32, "B2GP-PLYP-D3(BJ)": 2.04, "CCSD(T)": 2.06}], "agreement": {"margin": 0.05, "all methods": {"on_each_member's_sign": {"agree": 3, "disagree": 0}, "on_each_pair's_order": {"agree": 3, "disagree": 0}}, "PBE0-D3(BJ) against ωB97M-V": {"on_each_member's_sign": {"agree": 3, "disagree": 0}, "on_each_pair's_order": {"agree": 3, "disagree": 0}, "mean_difference": -0.06, "mean_absolute_difference_as_percent_of_the_mean_size": 3.3, "mean_absolute_difference_in_changes_between_members_as_percent_of_their_mean_size": 10.1}, "r²SCAN-D4 against ωB97M-V": {"on_each_member's_sign": {"agree": 3, "disagree": 0}, "on_each_pair's_order": {"agree": 3, "disagree": 0}, "mean_difference": 0.1, "mean_absolute_difference_as_percent_of_the_mean_size": 3.1, "mean_absolute_difference_in_changes_between_members_as_percent_of_their_mean_size": 12.6}, "B2GP-PLYP-D3(BJ) against ωB97M-V": {"on_each_member's_sign": {"agree": 3, "disagree": 0}, "on_each_pair's_order": {"agree": 3, "disagree": 0}, "mean_difference": 0.08, "mean_absolute_difference_as_percent_of_the_mean_size": 3.1, "mean_absolute_difference_in_changes_between_members_as_percent_of_their_mean_size": 8.5}, "CCSD(T) against ωB97M-V": {"on_each_member's_sign": {"agree": 3, "disagree": 0}, "on_each_pair's_order": {"agree": 3, "disagree": 0}, "mean_difference": 0.0567, "mean_absolute_difference_as_percent_of_the_mean_size": 2.0, "mean_absolute_difference_in_changes_between_members_as_percent_of_their_mean_size": 6.5}}}]}